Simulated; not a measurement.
{"formula": "Cu2OCl2", "space_group": "Fddd", "property": "orbital make-up of the electronic states", "method": {"name": "r²SCAN+U (U = 3 eV on Cu), with Löwdin's projections of the states", "program": "our DFT code", "known_error": "In our tests on eleven compounds of Cr to Ni, VASP's U, which acts on other orbitals than our DFT code's, gave the d states 1 to 9 points more of the valence edge, in one made the lowest empty state another band's, and moved the d states' centre up by up to 0.4 eV and the anion's p down by up to 0.6 in the five where those were compared, while another choice of orbitals often changes a share by 10 to 60% of itself."}, "notes": ["Our DFT code projects the states on free atoms' orbitals, made orthogonal by Löwdin's method, and our own script averages over energy, so counts and shares are approximate.", "A shell's centre is the mean energy of the middle 80% of its filled states, over all its element's atoms, and its marks are the means around their 10% and 90% points. Its count includes its share of the bonds, so a formally empty shell has one too.", "What a shell has below the lowest energy that is counted, as in the 2s bands of N, O and F, is left out, so its count can be short.", "Energies are from the valence-band top, and states are counted down to −12 eV. A shell may have gaps between its marks, so its centre is a mean and needn't be a level. Weight in a distant band can pull a mark far out, and the centre too.", "The U lowers the filled states of the shell that it acts on and raises the empty ones, so these figures depend on its size.", "The shares of the highest filled and the lowest empty state are means over any states that are degenerate with them. Those within 0.3 eV can differ, since a flatter band nearby can outweigh that state.", "The rest of the states lies in shells that aren't named, such as most elements' outer s, or in no orbital, as between the atoms. Most metals' empty p shells aren't projected on, so their neighbours' counts and shares take in part of that weight.", "The remaining notes are on the crystal's structure and ground state.", "In our tests on five chlorides and bromides, the gap in r²SCAN with a U was up to 1.5 eV too narrow.", "r²SCAN+U can choose the wrong magnetic order, or give one to a crystal that really has none."], "caution": "The crystal's structure or ground state is in some doubt; see the notes after the results.", "structure": {"origin_choice": 2, "cell": {"a": 7.608, "b": 9.529, "c": 9.73}, "sites": [["Cu", "16c", 0, 0, 0], ["O", "8a", 0.125, 0.125, 0.125], ["Cl", "16g", 0.125, 0.125, 0.4232]], "relaxed_in": "r²SCAN+U (U = 3 eV on Cu)", "starting_structure": "a measured one from the Crystallography Open Database"}, "values": {"filled_shells": {"Cu 3d": {"electrons_per_atom": 9.3, "centre_eV": -3.56, "lower_mark_eV": -5.5, "upper_mark_eV": -1.9}, "O 2p": {"electrons_per_atom": 5.1, "centre_eV": -3.26, "lower_mark_eV": -6.0, "upper_mark_eV": -0.7}, "Cl 3p": {"electrons_per_atom": 5.5, "centre_eV": -2.47, "lower_mark_eV": -4.8, "upper_mark_eV": -0.8}}, "shares_within_0.3_eV_of_the_valence_band_top_percent": {"Cl 3p": 40, "O 2p": 36, "Cu 3d": 22, "the rest": 2}, "shares_within_0.3_eV_of_the_conduction_band_bottom_percent": {"Cu 3d": 57, "Cl 3p": 21, "O 2p": 17, "the rest": 5}, "shares_of_the_highest_filled_state_percent": {"Cl 3p": 44, "O 2p": 33, "Cu 3d": 21, "the rest": 2}, "shares_of_the_lowest_empty_state_percent": {"Cu 3d": 61, "Cl 3p": 22, "O 2p": 10, "the rest": 7}}, "ground_state": {"method": "r²SCAN+U", "program": "our DFT code", "energy_above_hull_meV_per_atom": 0, "magnetic_order": "antiferromagnetic"}, "notes_on_the_results": {"notes": ["The remaining notes are on the crystal's structure and ground state.", "The electrons with a U may settle in several states, and this is the lowest that a search found in this cell."]}, "run_times": {"this_property": ["Our DFT code, r²SCAN+U single point with density of states (20 atoms, 4×4×4 k-mesh, 8×8×8 k-mesh for the density of states, spin-polarised): 91 s on 16 vCPUs (AMD EPYC)."]}}